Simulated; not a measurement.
{"formula": "SrCuScS3", "space_group": "Cmcm", "property": "point defect", "of": {"defect": "Cu vacancy"}, "method": {"name": "HSE06 supercell at one k-point, with the atoms held where r²SCAN left them after a search in PBEsol, and corrected for its size", "program": "VASP 6.6.1, with our DFT code for the band gap and the permittivities, and pydefect 0.10.1 for the correction"}, "notes": ["Charges from +1 to −1 were calculated, in a supercell of 60 atoms whose images lie 9.7 Å apart. There, at one mean-value k-point, away from Γ, VASP relaxed seven defect structures with PBEsol, and then, with r²SCAN, the best at each charge that the defect held. A relaxation stops, often at its first step in the second functional, once it is predicted to gain under 4 meV more in the first or 8 meV in the second, and that gain is counted. One that runs out of steps may have up to 50 meV left. The size correction (after Kumagai and Oba) uses a static permittivity of 13 to 21 by axis.", "A shallow level's depth isn't the hybrid's own, since the model takes its mass and permittivity from the study in r²SCAN.", "The remaining notes are on the crystal's structure and ground state.", "r²SCAN puts Cu's and Ag's filled d levels too high, so such a compound's gap is typically 0.6 to 1.1 eV too narrow, and can close."], "caution": "Some of these results are doubtful; see the notes after them.", "values": {"host_band_gap_eV": 1.89, "stable_charges": [0, -1], "transition_levels": [{"charges": "0/-1", "above_valence_band_eV": 0.03, "below_conduction_band_eV": 1.86, "kind": "shallow acceptor"}]}, "structure": {"cell": {"a": 3.827, "b": 12.906, "c": 9.744}, "sites": [["Sr", "4c", 0, 0.2522, 0.25], ["Cu", "4c", 0, 0.5292, 0.25], ["Sc", "4a", 0, 0, 0], ["S", "4c", 0, 0.9275, 0.25], ["S", "8f", 0, 0.3679, 0.5587]], "relaxed_in": "r²SCAN", "starting_structure": "a calculated one, made by putting other elements into a structure from the Materials Project or the Crystallography Open Database and relaxing it with the learned potential PET-OMat"}, "ground_state": {"method": "r²SCAN", "program": "our DFT code", "energy_above_hull_meV_per_atom": 0, "magnetic_order": "none"}, "notes_on_the_results": {"notes": ["VASP then ran HSE06 on three of the defect's structures and on the perfect cell, with the atoms held. Those are the states that were stable in r²SCAN or might become so, and the hybrid hasn't tested any other charge. The valence-band top is the perfect cell's highest level, moved by r²SCAN's step from its k-point to the true top, and the gap of 1.9 eV is HSE06's by our DFT code.", "As the Fermi level rises through the gap, the defect's charge goes from 0 to −1. (0/−1) is shallow: no deeper state of its hole was found, and a hydrogen-like model with a calculated band mass of 0.68 free-electron masses binds it by roughly 0.031 eV. No positive state was found to be stable in the gap (though the crossing (+1/−1) lies only 0.03 eV inside the valence band).", "Counting from the valence-band top, the study from r²SCAN's energies, in the same gap, has (0/−1) shallow, about 0.031 eV from the valence-band top by a hydrogen-like model.", "At a charge of −1, its 4 nearest S (at first 2.29 to 2.32 Å away) move about 0.05 Å outwards.", "In HSE06 some of the charge is in a band at a charge of 0, so that state is left out.", "These further numbers aren't settled. A state at a charge of 0 isn't counted, since some of the charge is in a band. If it is counted, then by HSE06's own states, at +1, 0 and −1, (0/−1) lies 0.02 eV inside the valence band. The energy of so spread a hole depends on the cell. At its one k-point, the perfect crystal's highest filled level lies 0.21 eV below the valence-band top, and the hole gains up to 0.11 eV by exchange with itself."], "on_the_method": {"known_error": "This sort of defect wasn't checked systematically, but donors' levels deeper than 0.1 eV were 0.3 eV from measured ones on average, and anion vacancies' 0.5 eV."}}, "run_times": {"this_property": ["Our DFT code, r²SCAN single point (12 atoms, 48 k-points): 9 s on 4 vCPUs (Intel Xeon).", "Our DFT code, HSE06 single point with band energies (12 atoms, 96 k-points, bands at 1 k-point): 73 s on 16 vCPUs (AMD EPYC).", "Our DFT code, r²SCAN single point with band energies (12 atoms, 96 k-points, bands at 4 k-points): 16 s on 4 vCPUs (Intel Xeon).", "Our DFT code, r²SCAN DFPT Γ-point phonons, permittivity and Born charges with their ground state (12 atoms, 96 k-points, further k-points of its own for the field's response): 53 s on 16 vCPUs (AMD EPYC).", "pydefect, finite-size charge corrections, 9 runs: 2 to 3 s each on 4 vCPUs, summing to 22 s.", "Its runs, timed or not, include those on the perfect crystal, and the semilocal search for the defect's structures."]}}